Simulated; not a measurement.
{"formula": "KAg2AlF6", "space_group": "R-3", "property": "refractive index and optical absorption", "method": {"name": "r²SCAN by independent particles, moved to HSE06's gap, without excitons, local fields, phonons or spin–orbit coupling", "program": "dft", "known_error": "In our tests on 54 crystals with direct gaps over 1.2 eV, it missed the refractive index measured below the gap by 3% on average, while Abbe numbers were about a quarter too high, and absorption near the edge was often only half the measured."}, "notes": ["The onsets rest on HSE06's gap, which is too narrow in such halides, and leave out excitons, which lower a real edge and so take back part of that error. In our tests on five, that gap lay from 1.5 eV under the measured edge of absorption to 0.3 above it.", "The remaining notes are on the crystal's structure and ground state.", "r²SCAN puts Cu's and Ag's filled d levels too high, so such a compound's gap is typically 1 to 2 eV too narrow, and can close."], "caution": "Some of these results are doubtful; see the notes after them.", "values": {"refractive_index_at_long_wavelengths": 1.52, "electronic_permittivity": 2.3, "refractive_index_at_589_nm": 1.53, "birefringence_at_long_wavelengths": 0.004, "birefringence_at_589_nm": 0.004, "abbe_number": 69, "onset_of_direct_absorption_at_1_per_μm_eV": 5.1, "onset_above_band_gap_eV": 0.53, "onset_of_direct_absorption_at_10_per_μm_eV": 7.6, "direct_absorption_at_589_nm_per_μm": 0, "efficiency_of_an_ideal_solar_cell_0.5_μm_thick_by_direct_absorption_percent": 0.0}, "structure": {"cell": {"a": 5.965, "c": 13.937}, "sites": [["K", "3a", 0, 0, 0], ["Ag", "6c", 0, 0, 0.2626], ["Al", "3b", 0, 0, 0.5], ["F", "18f", 0.0112, 0.2535, 0.5753]], "relaxed_in": "r²SCAN", "starting_structure": "a calculated one from the Alexandria database"}, "ground_state": {"method": "r²SCAN", "program": "dft", "energy_above_hull_meV_per_atom": 25, "magnetic_order": "none"}, "notes_on_the_results": {"notes": ["Every transition is moved up by 1.55 eV, which makes the least direct gap 4.57 eV, as in HSE06. That is also its band gap.", "The transition across r²SCAN's least direct gap, at Γ, is forbidden or nearly so: its Kane energy 2|p|²/m is under 0.01 eV. The first transition at that point whose mean Kane energy is 1 eV or more lies 2.56 eV higher.", "Direct absorption that is under 1 per μm, but can still matter in a thick piece, begins at the least direct gap of 4.57 eV.", "Some polarisation reaches 1 per μm at 4.91 eV, and at 5.19 eV all of them do, a spread of 0.28 eV. By axis, it is first reached at 4.91 eV across c and 5.19 eV along c.", "Up to 12 eV, the mean ε₂, smoothed by 0.1 eV, has a peak of 2.2 at 10.5 eV.", "Spin–orbit coupling, which is left out, narrows the least direct gap by 0.16 eV, and may move the onsets by as much."]}, "run_times": {"this_property": ["HSE06 single point with band energies (10 atoms, 50 k-points, bands at 3 k-points): 26 s on 16 vCPUs (Intel Xeon).", "r²SCAN single point with independent-particle optics (10 atoms, 5×5×5 k-mesh, 77 bands, k·p interpolation between the k-points): 37 s on 4 vCPUs (Intel Xeon).", "r²SCAN single point with independent-particle optics (10 atoms, 5×5×5 k-mesh, 1 k-point for the optics, 17 empty bands): 13 s on 4 vCPUs (Intel Xeon).", "Together these used 10 vCPU-minutes."]}}